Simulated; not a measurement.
{"formula": "Co3Sn5Sb", "space_group": "P2/m", "property": "relaxed structure and formation energy", "method": {"name": "r²SCAN", "program": "dft", "known_error": "On magnetic metals in our tests, it missed measured formation enthalpies by 0.08 eV per atom and volumes by 2% on average. Its competing phases and elements may have used any of our builds. Put on one zero, their energies agreed within 0.13 meV per atom in nine of ten, but about one magnetic run in fifty ended in another state."}, "notes": ["A learned potential took the relaxation's first steps, and DFT finished it. No distortion of lower symmetry was looked for, except any that an order of spins or orbitals brings, so the crystal may be unstable against one.", "The values with spin–orbit coupling rest on a further run, with no atom moved and the spins started along c. All the others leave it out.", "The hull is built from a list of measured and predicted phases of these elements, in the same method. Most of those were relaxed by a learned potential and then loosely by DFT, which in a few left the potential's cell as it was.", "In our tests the cohesive energies of 22 transition metals missed by 0.4 eV per atom on average, and a compound carries its elements' errors in proportion.", "The states at the Fermi level are averaged over about 0.1 eV.", "A label such as Co1 counts that element's sites, in the structure's order.", "Our list of phases has no other structure of this formula, so none was compared.", "r²SCAN puts the magnetic metals Cr, Fe and Co too low in energy beside many of their compounds, so one that has been made can seem unstable, most of all where that element is among its competing phases. In our tests, the formation energies of CoSb, Co₂P, Zr₂Co, HfCo₂, FeGe, FeSi and Cr₃Si lay about 0.1 to 0.2 eV per atom above measured ones, but those of Pt's alloys with Cr or Fe (CrPt₃, FePt, FePt₃ and Fe₃Pt) lay about as far below. r²SCAN puts grey tin, the reference for Sn, about 0.1 eV per atom too far below white tin, the metal (against the real difference in Mehl et al., arXiv:2010.07168). So a metal's formation energy can be about 0.1 eV too high for each Sn atom, as our fit to measured intermetallics also finds, with a wide scatter. That changes its energy above the hull only where elemental Sn is a competing phase."], "caution": "Some of these results are doubtful; see the notes after them.", "values": {"formation_energy_eV_per_atom": 0.08, "energy_above_hull_meV_per_atom": 101, "cohesive_energy_eV_per_atom": 3.59, "band_gap_eV": 0.0, "states_at_fermi_level_per_eV_per_atom": 0.45, "unenhanced_sommerfeld_coefficient_mJ_per_K2_per_mol_of_atoms": 1.06, "density_g_per_cm3": 7.7, "volume_Å3_per_atom": 21.39, "magnetic_order": "antiferromagnetic", "kind_of_order_is_decided_in_this_method": false, "net_moment_μB_per_formula_unit": 0.0, "formation_energy_with_spin_orbit_eV_per_atom": 0.081, "band_gap_with_spin_orbit_eV": 0.0, "states_at_fermi_level_with_spin_orbit_per_eV_per_atom": 0.45, "dimensions_of_bonding": 3, "is_polar": false, "nearest_neighbours_Å": {"Co–Sb": 2.42, "Co–Sn": 2.48}, "neighbours": {"Co1 and Co2": "6 Sn at 2.48 to 2.52 Å [octahedron]", "Co3": "2 Sb at 2.45 Å and 4 Sn (1 at 2.49, 1 at 2.50 and 2 at 2.55 Å)", "Co4": "1 Sb at 2.42 Å and 5 Sn (1 at 2.50, 2 at 2.51 and 2 at 2.53 Å)", "Sn1, Sn2, Sn3, Sn4 and Sn5": "3 Co at 2.48 to 2.55 Å", "Sb": "3 Co (1 at 2.42 and 2 at 2.45 Å)"}, "shortest_distances_of_other_pairs_Å": {"Sn–Sn": 3.49, "Sn–Sb": 3.52, "Co–Co": 3.53, "Sb–Sb": 3.53}, "lowest_mixture_of_other_formulas": [{"formula": "Sn", "share_of_atoms": 0.556}, {"formula": "Co", "share_of_atoms": 0.296}, {"formula": "CoSb3", "space_group": "Im-3", "share_of_atoms": 0.148, "formation_energy_eV_per_atom": -0.142, "structure_is_from": "the Materials Project"}], "energy_above_that_mixture_meV_per_atom": 101}, "structure": {"cell": {"a": 6.027, "b": 3.526, "c": 18.118, "beta": 90.54}, "sites": [["Co", "1a", 0, 0, 0], ["Co", "1h", 0.5, 0.5, 0.5], ["Co", "2m", 0.0085, 0, 0.67], ["Co", "2n", 0.4941, 0.5, 0.8315], ["Sn", "2m", 0.2874, 0, 0.5684], ["Sn", "2m", 0.2896, 0, 0.2358], ["Sn", "2m", 0.2931, 0, 0.9051], ["Sn", "2n", 0.2098, 0.5, 0.0712], ["Sn", "2n", 0.2106, 0.5, 0.402], ["Sb", "2n", 0.2088, 0.5, 0.7363]], "relaxed_in": "r²SCAN", "before_relaxation": {"source": "a calculated one from the Alexandria database", "space_group": "P2/m", "cell": {"a": 6.089, "b": 3.514, "c": 18.365, "beta": 90.57}, "sites": [["Co", "1a", 0, 0, 0], ["Co", "1h", 0.5, 0.5, 0.5], ["Co", "2m", 0.0087, 0, 0.6699], ["Co", "2n", 0.4937, 0.5, 0.8314], ["Sn", "2m", 0.2864, 0, 0.5689], ["Sn", "2m", 0.2892, 0, 0.2366], ["Sn", "2m", 0.2927, 0, 0.9059], ["Sn", "2n", 0.2105, 0.5, 0.0719], ["Sn", "2n", 0.2112, 0.5, 0.4025], ["Sb", "2n", 0.2092, 0.5, 0.7369]]}}, "notes_on_the_results": {"notes": ["The formation energy is relative to ferromagnetic fcc Co (lower in r²SCAN than its usual form), grey Sn and rhombohedral Sb.", "The magnetic order is undecided, since the lowest states are too close to rank with confidence. DFT often gives a metal weak moments that the real one lacks, so this one's may not be real."]}, "run_times": {"relaxation_and_ground_state": ["The learned potential PET-OMat, first guess at the structure, which DFT may not use (18 atoms): 10 s on 4 vCPUs (AMD EPYC).", "r²SCAN single point (18 atoms, 24 k-points, spin-polarised): 65 s on 4 vCPUs (Intel Xeon).", "r²SCAN single point, 44 runs: from 14 s (18 atoms, 80 k-points, light settings) to 2.7 min (36 atoms, 120 k-points, spin-polarised) on 16 vCPUs, summing to 50 min.", "r²SCAN relaxation (18 atoms, 96 k-points, spin-polarised, 5 steps): 82 s on 16 vCPUs (Intel Xeon).", "r²SCAN single point, 4 runs (18 atoms, 80 k-points, spin-polarised, light settings): 4.2 to 9.7 min each on 16 vCPUs, summing to 25 min.", "r²SCAN single point with band energies (36 atoms, 120 k-points, bands at 120 k-points, spin-polarised): 5.9 min on 16 vCPUs (Intel Xeon).", "r²SCAN single point with density of states (36 atoms, 30 k-points, 240-point k-mesh for the density of states, spin-polarised): 97 s on 16 vCPUs (Intel Xeon).", "r²SCAN+SOC single point with density of states (36 atoms, 30 k-points, 240-point k-mesh for the density of states): 9.7 min on 16 vCPUs (Intel Xeon).", "Together these used 25 vCPU-hours."]}}